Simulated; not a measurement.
{"material": "ZrO2 with Ga on 6.25% of the cation sites and compensating vacancies on 1.56% of the O sites, stress-free", "series": ["Fluorite oxides with 2 Ga on cation sites and 1 anion vacancy, in a cell of 32 formula units, stress-free: the host changes", "ZrO2 with 2 X on cation sites and 1 anion vacancy, in a cell of 32 formula units, stress-free: the element X changes", "ZrO2 with 2n Ga on cation sites and n anion vacancies, in a cell of 32 formula units, stress-free: the number n changes"], "method": "Plane-wave PAW DFT in our DFT code, with static nuclei, in a neutral periodic cell of 32 formula units, Zr30Ga2O63. Structures were searched with the learned potential PET-MAD, which also proposed the steps, and relaxed on r²SCAN+rVV10's forces at the k-point (¼, ¼, ¼). Values in r²SCAN, PBEsol and LDA are each relaxed again in that functional, on its own lattice, and HSE06's are single points on the r²SCAN+rVV10 structures. Energies, gaps and charges are taken on four k-points that include Γ, after a search for lower electronic states, which also tries spin in the main method, and in the others if the gap is narrow. A gap is between the last filled and the first empty level there, a defect's included. The smooth cutoff is centred at 570 eV, or 510 eV in HSE06. The cell's edges are free and its angles held, but for the monoclinic phase's own. The polar phase's long axis is a, its polar and spacer layers alternate along b, and its polar axis is c. Space groups are those of the pure oxides. Each phase was tested for a plateau by relaxing its atoms further, towards 0.001 eV/Å, and then its cell if they moved, and any fall of over 0.5 meV per formula unit was kept. The cations are in one fixed quasi-random arrangement. Coordinations are Hoppe's effective ones, with their weighted bond lengths. PET-MAD tried each compensating vacancy or guest anion on each site in turn, separately in each stress-free phase. The search for the tetragonal phase leans against forms in which Hf and Zr lose their eighth bond, and of two searches for a sevenfold phase, one that keeps it whole is preferred to one that half collapses. Two cells' levels are lined up by the mean electrostatic potential at their O atoms. There is no vibrational, surface or interface energy.", "known_errors": ["The checks against measurements give mean differences, for r²SCAN+rVV10 unless another method is named. Our marks were set beforehand. A value's is in brackets, and changes between compositions or stresses have to be within 50% of their size, with 80% going the right way.", "The polar phase's lattice constants, against measured ones of HfO2 with Ce, Y or Zr and of ZrO2: 0.6% off on 16 values (mark 1%). This met our marks.", "The HSE06 gap, against a film of Hf0.5Zr0.5O2: 6% too high on 1 value (mark 10%). This met our marks.", "The tetragonal phase's energy over the monoclinic's at 0 K, against the heats of that change in hot HfO2 and ZrO2: 28% too high on 2 values (mark 30%); the change is 98% off. This missed our marks.", "Whether the dopants with which one lab found a high remanent polarisation (Y, La, Sr, Ba, Nd, Sm and Er) favour polar over monoclinic HfO2, at 6.25%, more than those with a low one (Al, Ga, In, Mg, Co and Ni): 42 of 42 pairs go the right way. This met our marks. The order within either group wasn't tested.", "Which way HfO2's phases move with more Y, Sr, Ba, Mg or Ce, against experiment: 5 of 6 go the right way. This met our marks. The wrong one is Mg's.", "Other dopants weren't checked, nor the effects of vacancies or strain.", "VASP's r²SCAN+rVV10 differs by 6% on 23 energies (of 36 meV per formula unit on average).", "In undoped crystals, on 33 energies (of 47 meV per formula unit on average), the differences from the RPA are 6% for r²SCAN+rVV10, 33% for r²SCAN, 13% for PBEsol, 35% for LDA and 50% for HSE06.", "A doped cell's stress-free phases are searched twice, the second time harder. So a lower form may remain.", "Another quasi-random arrangement of the dopants changed 84 energies between phases by 24% on average, and 28 meV per formula unit at most."], "energy_over_the_polar_phase_meV_per_formula_unit": {"monoclinic (P2₁/c)": {"r²SCAN+rVV10": -27.7, "r²SCAN": -44.0, "PBEsol": -45.5, "LDA": -30.8, "HSE06": -58.5, "methods_agree_on_the_sign": "yes"}, "antipolar orthorhombic (Pbca)": {"r²SCAN+rVV10": 4.5, "r²SCAN": 9.0, "PBEsol": 4.6, "LDA": 3.1, "HSE06": 11.8, "methods_agree_on_the_sign": "yes"}, "tetragonal (P4₂/nmc)": {"r²SCAN+rVV10": -5.0, "r²SCAN": -0.4, "PBEsol": -4.0, "LDA": -19.9, "HSE06": 1.4, "methods_agree_on_the_sign": "too close to tell"}}, "lowest_of_these": {"r²SCAN+rVV10": "monoclinic", "r²SCAN": "monoclinic", "PBEsol": "monoclinic", "LDA": "monoclinic", "HSE06": "monoclinic"}, "r²SCAN+rVV10_over_the_polar_phase_in_two_other_quasi_random_arrangements_searched_once_meV_per_formula_unit": [{"monoclinic": -31.9, "antipolar": -22.0, "tetragonal": 0.0}, {"monoclinic": -31.5, "antipolar": -2.5, "tetragonal": -10.6}], "changes": {"from": "ZrO2, stress-free", "the monoclinic (P2₁/c) phase's energy over the polar phase's, in meV per formula unit": {"r²SCAN+rVV10": 6.5, "r²SCAN": 6.4, "PBEsol": 7.2, "LDA": 8.7, "HSE06": 4.2, "methods_agree_on_the_sign": "yes"}, "the antipolar orthorhombic (Pbca) phase's energy over the polar phase's, in meV per formula unit": {"r²SCAN+rVV10": 18.3, "r²SCAN": 19.0, "PBEsol": 15.8, "LDA": 16.3, "HSE06": 19.2, "methods_agree_on_the_sign": "yes"}, "the tetragonal (P4₂/nmc) phase's energy over the polar phase's, in meV per formula unit": {"r²SCAN+rVV10": -31.8, "r²SCAN": -30.8, "PBEsol": -30.0, "LDA": -30.0, "HSE06": -30.3, "methods_agree_on_the_sign": "yes"}, "the polar phase's gap, in eV": {"r²SCAN+rVV10": -0.38, "r²SCAN": -0.35, "PBEsol": -0.29, "LDA": -0.3, "HSE06": -0.38, "methods_agree_on_the_sign": "yes"}, "the polar phase's last filled and first empty levels, in eV": {"HSE06": [0.05, -0.33]}}, "phases": {"polar orthorhombic (Pca2₁)": {"search": "PET-MAD relaxed 91 starts, of which 90 kept this phase, and r²SCAN+rVV10 refined 14.", "r²SCAN+rVV10": {"a_b_c_A": [5.261, 5.051, 5.078], "volume_per_cation_site_A3": 33.73, "by_element": {"Ga": {"coordination": 4.9, "bond_A": 1.957, "bader_charge_e": 2.0}, "Zr": {"coordination": 6.6, "bond_A": 2.139, "bader_charge_e": 2.69}, "O": {"coordination": 3.3, "bond_A": 2.127, "bader_charge_e": -1.34}}, "mean_anion_shifts_from_fluorite_A": {"tetragonal_along_a": 0.352, "polar_along_c": 0.238, "antipolar_along_c": 0.236}, "rms_shift_from_the_pure_phase_A": 0.15}, "r²SCAN": {"a_b_c_A": [5.281, 5.062, 5.091]}, "PBEsol": {"a_b_c_A": [5.247, 5.041, 5.067]}, "LDA": {"a_b_c_A": [5.197, 5.007, 5.029]}, "gap_eV": {"r²SCAN+rVV10": 4.02, "r²SCAN": 4.05, "PBEsol": 3.58, "LDA": 3.6, "HSE06": 5.14}, "lowest_sites_found": [{"what": "anion vacancy", "bonded_sites": ["Ga", "Zr", "Zr"], "nearest_dopant_A": 2.1}]}, "monoclinic (P2₁/c)": {"search": "PET-MAD relaxed 91 starts, of which 90 kept this phase, and r²SCAN+rVV10 refined 12.", "r²SCAN+rVV10": {"a_b_c_A": [5.318, 5.138, 5.183], "angles_deg": [90.0, 90.0, 99.2], "volume_per_cation_site_A3": 34.95, "by_element": {"Ga": {"coordination": 5.1, "bond_A": 1.982, "bader_charge_e": 2.0}, "Zr": {"coordination": 6.6, "bond_A": 2.134, "bader_charge_e": 2.68}, "O": {"coordination": 3.4, "bond_A": 2.127, "bader_charge_e": -1.34}}}, "r²SCAN": {"a_b_c_A": [5.343, 5.156, 5.186], "angles_deg": [90.0, 90.0, 99.3]}, "PBEsol": {"a_b_c_A": [5.306, 5.13, 5.177], "angles_deg": [90.0, 90.0, 99.5]}, "LDA": {"a_b_c_A": [5.249, 5.087, 5.147], "angles_deg": [90.0, 90.0, 99.4]}, "gap_eV": {"r²SCAN+rVV10": 4.1, "r²SCAN": 4.15, "PBEsol": 3.55, "LDA": 3.53, "HSE06": 5.18}, "last_filled_and_first_empty_levels'_shifts_from_the_polar_phase_eV": {"HSE06": [0.03, 0.07]}, "lowest_sites_found": [{"what": "anion vacancy", "bonded_sites": ["Ga", "Zr", "Zr"], "nearest_dopant_A": 2.1}]}, "antipolar orthorhombic (Pbca)": {"search": "PET-MAD relaxed 91 starts, of which 91 kept this phase, and r²SCAN+rVV10 refined 10.", "r²SCAN+rVV10": {"a_b_c_A": [5.238, 5.024, 5.083], "volume_per_cation_site_A3": 33.44, "by_element": {"Ga": {"coordination": 5.0, "bond_A": 1.983, "bader_charge_e": 2.0}, "Zr": {"coordination": 6.7, "bond_A": 2.145, "bader_charge_e": 2.69}, "O": {"coordination": 3.4, "bond_A": 2.133, "bader_charge_e": -1.34}}}, "r²SCAN": {"a_b_c_A": [5.248, 5.037, 5.098]}, "PBEsol": {"a_b_c_A": [5.228, 5.014, 5.072]}, "LDA": {"a_b_c_A": [5.189, 4.978, 5.03]}, "gap_eV": {"r²SCAN+rVV10": 4.06, "r²SCAN": 4.11, "PBEsol": 3.57, "LDA": 3.56, "HSE06": 5.2}, "last_filled_and_first_empty_levels'_shifts_from_the_polar_phase_eV": {"HSE06": [-0.02, 0.04]}, "lowest_sites_found": [{"what": "anion vacancy", "bonded_sites": ["Ga", "Zr", "Zr"], "nearest_dopant_A": 2.1}]}, "tetragonal (P4₂/nmc)": {"search": "PET-MAD relaxed 91 starts, of which 91 kept this phase, and r²SCAN+rVV10 refined 16.", "r²SCAN+rVV10": {"a_b_c_A": [5.189, 5.07, 5.071], "volume_per_cation_site_A3": 33.35, "by_element": {"Ga": {"coordination": 4.0, "bond_A": 1.893, "bader_charge_e": 1.99}, "Zr": {"coordination": 6.6, "bond_A": 2.148, "bader_charge_e": 2.69}, "O": {"coordination": 3.2, "bond_A": 2.129, "bader_charge_e": -1.34}}, "rms_shift_from_the_pure_phase_A": 0.14, "share_of_Hf_and_Zr_with_eight_bonds_of_those_that_vacancies_allow": 0.99}, "r²SCAN": {"a_b_c_A": [5.216, 5.081, 5.081]}, "PBEsol": {"a_b_c_A": [5.167, 5.058, 5.061]}, "LDA": {"a_b_c_A": [5.097, 5.02, 5.026]}, "gap_eV": {"r²SCAN+rVV10": 4.39, "r²SCAN": 4.38, "PBEsol": 3.96, "LDA": 4.0, "HSE06": 5.53}, "last_filled_and_first_empty_levels'_shifts_from_the_polar_phase_eV": {"HSE06": [-0.15, 0.24]}, "lowest_sites_found": [{"what": "anion vacancy", "bonded_sites": ["Ga", "Zr", "Zr", "Zr"], "nearest_dopant_A": 2.4}]}, "non-polar orthorhombic (Pbcn)": {"search": "PET-MAD relaxed 155 starts, of which 14 kept this phase, and r²SCAN+rVV10 refined 3.", "not_found": "In r²SCAN+rVV10 it relaxed to a structure nearer to the tetragonal phase. It ended 0.13 Å rms from the pure tetragonal phase, with 0 atoms over 0.7 Å from its sites, and 7% of the way to the polar phase. That end lies at +1.1 meV per formula unit from the polar phase."}}, "r²SCAN+rVV10_structure_of_the_polar_phase": {"cell_A": [[10.522, 0.0, 0.0], [0.0, 10.101, 0.0], [0.0, 0.0, 10.156]], "fractional_positions": {"Ga": "0.9995 0.0032 0.0067; 0.2251 0.4941 0.2656", "Zr": "0.0138 0.0065 0.5017; 0.9873 0.2387 0.2467; 0.9852 0.2359 0.7580; 0.0210 0.5075 0.0047; 0.0116 0.5052 0.5023; 0.9958 0.7452 0.2485; 0.9836 0.7452 0.7497; 0.2356 0.0097 0.2461; 0.2427 0.0119 0.7438; 0.2633 0.2510 0.0125; 0.2646 0.2427 0.4985; 0.2335 0.5091 0.7469; 0.2710 0.7290 0.0159; 0.2613 0.7352 0.4895; 0.5086 0.0101 0.9975; 0.5143 0.0076 0.4966; 0.4867 0.2484 0.2504; 0.4829 0.2471 0.7506; 0.5214 0.5104 0.9958; 0.5134 0.5083 0.4954; 0.4914 0.7434 0.2501; 0.4780 0.7429 0.7439; 0.7360 0.0092 0.2453; 0.7319 0.0084 0.7491; 0.7628 0.2439 0.9987; 0.7665 0.2417 0.4993; 0.7412 0.5074 0.2495; 0.7356 0.5116 0.7459; 0.7698 0.7472 0.9989; 0.7646 0.7421 0.4960", "O": "0.1383 0.1466 0.1331; 0.1141 0.1397 0.3800; 0.1382 0.1457 0.6314; 0.1037 0.0967 0.8837; 0.0707 0.4028 0.1769; 0.1813 0.4072 0.4298; 0.0656 0.4070 0.6808; 0.1809 0.4052 0.9199; 0.1534 0.6247 0.1390; 0.1091 0.6397 0.3808; 0.1333 0.6432 0.6282; 0.1184 0.6577 0.8856; 0.0880 0.8914 0.1314; 0.1728 0.8980 0.4072; 0.0745 0.9062 0.6754; 0.3870 0.1143 0.1265; 0.3639 0.1045 0.3755; 0.3850 0.1073 0.6264; 0.3534 0.1197 0.8768; 0.3206 0.3552 0.1823; 0.4347 0.3371 0.4316; 0.3180 0.3452 0.6750; 0.4336 0.3457 0.9296; 0.4062 0.6252 0.1119; 0.3591 0.5999 0.3612; 0.3824 0.6079 0.6185; 0.3658 0.6077 0.8716; 0.3281 0.8495 0.1731; 0.4296 0.8383 0.4252; 0.3147 0.8441 0.6638; 0.3920 0.8647 0.9086; 0.6355 0.1441 0.1236; 0.6152 0.1429 0.3736; 0.6346 0.1438 0.6244; 0.6045 0.1422 0.8754; 0.5727 0.4103 0.1754; 0.6824 0.4081 0.4271; 0.5673 0.4122 0.6774; 0.6867 0.4113 0.9229; 0.6494 0.6422 0.1246; 0.6157 0.6408 0.3735; 0.6322 0.6460 0.6219; 0.6134 0.6501 0.8727; 0.5718 0.9069 0.1681; 0.6776 0.9055 0.4203; 0.5646 0.9085 0.6743; 0.6711 0.9059 0.9237; 0.8894 0.1013 0.1174; 0.8643 0.1055 0.3729; 0.8873 0.1073 0.6243; 0.8488 0.1191 0.8681; 0.8203 0.3391 0.1767; 0.9318 0.3409 0.4245; 0.8204 0.3434 0.6768; 0.9381 0.3398 0.9324; 0.8976 0.6121 0.1262; 0.8654 0.6085 0.3747; 0.8827 0.6094 0.6249; 0.8670 0.6107 0.8758; 0.8265 0.8451 0.1755; 0.9308 0.8451 0.4212; 0.8190 0.8455 0.6705; 0.9295 0.8571 0.9180"}}, "run_times": ["one phase's search with PET-MAD, and its r²SCAN+rVV10 relaxations in our DFT code, 15 runs (95 atoms): 413 to 1,629 s each on 4 vCPUs (AMD EPYC).", "one phase's search with PET-MAD, and its r²SCAN+rVV10 relaxations in our DFT code, 5 runs (95 atoms): 830 to 1,682 s each on 8 vCPUs (AMD EPYC).", "tighter r²SCAN+rVV10 relaxations of the phases in our DFT code, 12 runs (95 atoms): 43 to 169 s each on 8 vCPUs (AMD EPYC, Intel Xeon).", "r²SCAN+rVV10 single points in our DFT code, with a search for lower electronic states and Bader charges (95 atoms): 868 s on 8 vCPUs (AMD EPYC).", "the phases, bands and saddle relaxed again in r²SCAN, in our DFT code, with steps from PET-MAD (95 atoms): 1,271 s on 4 vCPUs (AMD EPYC).", "tighter r²SCAN relaxations of the phases in our DFT code (95 atoms): 159 s on 8 vCPUs (AMD EPYC).", "r²SCAN single points in our DFT code, with a search for lower electronic states (95 atoms): 384 s on 8 vCPUs (AMD EPYC).", "the phases, bands and saddle relaxed again in PBEsol, in our DFT code, with steps from PET-MAD (95 atoms): 930 s on 4 vCPUs (AMD EPYC).", "tighter PBEsol relaxations of the phases in our DFT code (95 atoms): 117 s on 8 vCPUs (AMD EPYC).", "PBEsol single points in our DFT code, with a search for lower electronic states (95 atoms): 109 s on 8 vCPUs (AMD EPYC).", "the phases, bands and saddle relaxed again in LDA, in our DFT code, with steps from PET-MAD (95 atoms): 1,366 s on 4 vCPUs (AMD EPYC).", "tighter LDA relaxations of the phases in our DFT code (95 atoms): 243 s on 8 vCPUs (Intel Xeon).", "LDA single points in our DFT code, with a search for lower electronic states (95 atoms): 80 s on 8 vCPUs (AMD EPYC).", "HSE06 single points in our DFT code, with a search for lower electronic states (95 atoms): 56 s on one H200.", "r²SCAN+rVV10 single points in our DFT code, with a search for lower electronic states, 2 runs (95 atoms): 110 to 127 s each on 8 vCPUs (AMD EPYC).", "HSE06 single points in our DFT code, with a search for lower electronic states (95 atoms): 12 s on one H100."]}